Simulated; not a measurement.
{"title": "V dissolved in Ni₂Al₃", "series": ["Guests in Ni₂Al₃, on the Al site", "Guests in Ni₂Al₃, on the Ni site", "V in intermetallic compounds, on a host atom's site"], "method": "Plane-wave PAW DFT in our DFT code, in a neutral periodic cell of the ideal crystal, of fixed size, at 0 K, with no zero-point energy or spin–orbit coupling. The learned potential PET-MAD-S 1.6 proposed starting structures, and gives none of the values. r²SCAN relaxed them with quicker settings: a 2×2×2 k-mesh, a smearing of 0.2 eV, coarser grids, larger cores for a host's late metals, and plane waves that fade out around 390 eV. r²SCAN's energies are single points at those structures, on a 6×6×6 mesh (interpolated from a coarser one) with that cutoff at 510 eV and a search for lower electronic and magnetic states, and are extrapolated from a smearing of 0.1 eV to none. PBEsol, RPBE and optB86b-vdW gave single points on the coarse mesh, with spin only where r²SCAN has moments and with those structures stretched to each one's own lattice, and take r²SCAN's correction for the mesh.", "definitions": "A solution energy is that of putting one guest atom in the crystal, and is positive where that costs energy. The guest comes from body-centred cubic V. A removed host atom goes to a reservoir at either of two limits. Each is where the host meets that pure element (face-centred cubic Ni; face-centred cubic Al) or, if that comes first, where the other element's vacancies cost nothing. Each method has its own limits, which are named as in r²SCAN. These are outer bounds, which ignore antisites, the host's other compounds and any that the guest would form. A relaxation volume is by how much the defect would swell the crystal at a fixed shape (which the bulk modulus also assumes), from the cell's pressure. The strain energy is roughly what that swelling would take off the solution energy, and hasn't been taken off. A route's highest saddle includes the making of any vacancy, and so is its activation energy in equilibrium, along its easiest direction. Routes and sites that aren't listed aren't compared, and may be lower.", "known_errors": "These solution energies haven't been checked against measurements. In compounds, activation energies were on average 51% off the measured ones, and 9 of 10 were too high. That misses our mark for the values. In tests, a final mesh 1.6 times as dense moved 9 solution energies by 0.03 eV on average (0.9% of their size, and 0.06 eV at most). Cells of twice the size moved 15 solution energies by 0.05 eV on average (1.4% of their size, and 0.19 eV at most). VASP in our DFT code's place moved 9 solution energies by 0.01 eV on average (0.3% of their size, and 0.03 eV at most).", "doubts": ["Some of these results are doubtful; see the notes after them."], "host": {"name": "Ni₂Al₃", "structure": "Ni₂Al₃ type", "space_group": "P-3m1 (164)", "r²SCAN lattice constants, Å": [4.005, 4.005, 4.869], "r²SCAN bulk modulus, GPa": 145, "supercell": "90 sites, at least 11.96 Å from their images", "formation energy, eV per atom": {"r²SCAN": -0.64, "PBEsol": -0.62, "RPBE": -0.6, "optB86b-vdW": -0.62}, "r²SCAN mean Bader charges, e": {"Ni": -2.75, "Al": 1.83}, "r²SCAN chemical potentials, in eV from the pure elements'": {"Ni-rich": {"Ni": 0.0, "Al": -1.06}, "Al-rich": {"Ni": -1.6, "Al": 0.0}}}, "sites": {"on the Ni site": {"solution energy, eV": {"against pure Ni": {"r²SCAN": 2.69, "PBEsol": 3.02, "RPBE": 2.66, "optB86b-vdW": 2.91}, "Ni-rich": {"r²SCAN": 2.69, "PBEsol": 3.02, "RPBE": 2.66, "optB86b-vdW": 2.91}, "Al-rich": {"r²SCAN": 1.09, "PBEsol": 1.47, "RPBE": 1.18, "optB86b-vdW": 1.36}}, "agreement": "r²SCAN, PBEsol, RPBE and optB86b-vdW put its value against pure Ni from 2.66 to 3.02 eV, a spread of 13% of r²SCAN's value.", "in r²SCAN": {"guest's nearest atoms' distances, Å": {"Al": [2.49, 2.53, 2.53, 2.53, 2.53, 2.64, 2.64, 2.64], "Ni": [2.69, 2.69, 2.69]}, "guest's Bader charge, e": -0.25, "guest's Bader volume, Å³": 15.9, "guest's moment, μB": 2.34, "relaxation volume, Å³": 10.1, "those distances in the perfect crystal, Å": {"Al": [2.42, 2.42, 2.42, 2.42, 2.44, 2.52, 2.52, 2.52], "Ni": [2.72, 2.72, 2.72]}, "guest's distance from the site, Å": 0.03, "largest move of a host atom, Å": 0.15, "strain energy of the fixed cell, eV": 0.04, "atoms around the guest (x y z from it, Å)": "Al 0.00 0.00 -2.49; Al -2.08 1.20 -0.80; Al 0.00 -2.40 -0.80; Al 2.08 1.20 -0.80; Al 0.00 0.00 2.53; Al 2.09 -1.21 1.07; Al -2.09 -1.21 1.07; Al 0.00 2.41 1.07; Ni 0.00 2.30 -1.39; Ni -1.99 -1.15 -1.39; Ni 1.99 -1.15 -1.39"}}, "on the Al site": {"solution energy, eV": {"against pure Al": {"r²SCAN": 1.58, "PBEsol": 1.69, "RPBE": 1.58, "optB86b-vdW": 1.69}, "Ni-rich": {"r²SCAN": 0.51, "PBEsol": 0.65, "RPBE": 0.59, "optB86b-vdW": 0.66}, "Al-rich": {"r²SCAN": 1.58, "PBEsol": 1.69, "RPBE": 1.58, "optB86b-vdW": 1.69}}, "agreement": "r²SCAN, PBEsol, RPBE and optB86b-vdW put its value against pure Al from 1.58 to 1.69 eV, a spread of 7% of r²SCAN's value.", "in r²SCAN": {"guest's nearest atoms' distances, Å": {"Ni": [2.41, 2.41, 2.41, 2.41, 2.41, 2.41], "Al": [2.88, 2.88, 2.88, 2.88, 2.88, 2.88]}, "guest's Bader charge, e": 1.07, "guest's Bader volume, Å³": 10.8, "guest's moment, μB": 1.11, "relaxation volume, Å³": 1.1, "guest's moment in the other methods, μB": {"PBEsol": 0.0, "RPBE": 0.65, "optB86b-vdW": 0.0}, "those distances in the perfect crystal, Å": {"Ni": [2.42, 2.42, 2.42, 2.42, 2.42, 2.42], "Al": [2.88, 2.88, 2.88, 2.88, 2.88, 2.88]}, "guest's distance from the site, Å": 0.0, "largest move of a host atom, Å": 0.01, "strain energy of the fixed cell, eV": 0.0, "atoms around the guest (x y z from it, Å)": "Ni 1.99 1.15 -0.71; Ni 1.99 -1.15 0.71; Ni 0.00 2.30 0.71; Ni -1.99 -1.15 0.71; Ni -1.99 1.15 -0.71; Ni 0.00 -2.30 -0.71; Al 0.00 2.32 -1.72; Al 2.01 -1.16 -1.72; Al -2.01 -1.16 -1.72; Al -2.01 1.16 1.72; Al 0.00 -2.32 1.72; Al 2.01 1.16 1.72", "each Wyckoff site's energy over the lowest, with the quicker settings, eV": [["1a", 0.0], ["2d", 0.05]]}}}, "compared": {"Ni-rich": {"lowest of these sites": {"r²SCAN": "Al site", "PBEsol": "Al site", "RPBE": "Al site", "optB86b-vdW": "Al site"}, "each route's highest saddle over the guest on its lowest site, eV": {"by Ni vacancies": {"r²SCAN": 6.11, "PBEsol": 6.04, "RPBE": 5.56, "optB86b-vdW": 5.81}, "by Al vacancies": {"r²SCAN": 2.83, "PBEsol": 2.74, "RPBE": 2.32, "optB86b-vdW": 2.53}}, "lowest of these routes": {"r²SCAN": "by Al vacancies", "PBEsol": "by Al vacancies", "RPBE": "by Al vacancies", "optB86b-vdW": "by Al vacancies"}}, "Al-rich": {"lowest of these sites": {"r²SCAN": "Ni site", "PBEsol": "Ni site", "RPBE": "Ni site", "optB86b-vdW": "Ni site"}, "each route's highest saddle over the guest on its lowest site, or in a pair with a vacancy where that lies lower, eV": {"by Ni vacancies": {"r²SCAN": 2.64, "PBEsol": 2.48, "RPBE": 2.26, "optB86b-vdW": 2.36}, "by Al vacancies": {"r²SCAN": 4.68, "PBEsol": 4.36, "RPBE": 3.99, "optB86b-vdW": 4.23}}, "such a pair's depth under the lowest site, with its vacancy paid for and with no clusters, eV": {"on Ni sites": {"r²SCAN": 0.3, "PBEsol": 0.36, "RPBE": 0.27, "optB86b-vdW": 0.34}}, "lowest of these routes": {"r²SCAN": "by Ni vacancies", "PBEsol": "by Ni vacancies", "RPBE": "by Ni vacancies", "optB86b-vdW": "by Ni vacancies"}}}, "notes_on_the_results": {"doubts": ["The route by Ni vacancies has doubts, which its own record lists.", "The route by Al vacancies has doubts, which its own record lists."]}, "run_times": ["r²SCAN relaxation of the perfect supercell, in our DFT code (90 atoms): 26 s on 16 vCPUs (AMD EPYC).", "r²SCAN single points at the full cutoff, on the fine mesh with a search for lower electronic states, and on the coarse mesh, in our DFT code, 3 runs (90 atoms): 25 to 28 s each on one H100.", "single points in PBEsol, RPBE, optB86b-vdW, in our DFT code, 3 runs (90 atoms): 9 to 25 s each on one H100.", "relaxations of a reference crystal or molecule in each functional, in our DFT code, 8 runs (1 to 5 atoms): 6 to 34 s each on 8 vCPUs (AMD EPYC, Intel Xeon).", "a search for single sites' forms with the learned potential PET-MAD-S 1.6, which only proposes structures, 2 runs (90 atoms): 48 to 99 s each on 4 vCPUs (AMD EPYC).", "r²SCAN relaxations of one site, in our DFT code, 2 runs (90 atoms): 100 to 211 s each on 8 vCPUs (AMD EPYC 9755)."]}